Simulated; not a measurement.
{"formula": "Mg2MnNbN4", "space_group": "P2/m", "property": "magnetic moments under pressure", "method": {"name": "r²SCAN, from cells of slightly less and more volume with the shape and atoms relaxed, at 0 K", "program": "dft", "known_error": "In our tests of r²SCAN on three strongly magnetic metals, the net moment's fall with pressure was within 12% of the measured one in two of them, but three times too small in YFe₂, and in 29 crystals whose d ln m/d ln V was 1 or more, another meta-GGA found no magnetic order in half, and typically differed by a factor of two in the rest."}, "notes": ["The remaining notes are on the crystal's structure and ground state.", "r²SCAN can give a metal moments that are too large, or that the real one lacks, and can choose the wrong order."], "caution": "Some of these results are doubtful; see the notes after them.", "structure": {"cell": {"a": 5.2, "b": 3.087, "c": 5.283, "beta": 107.89}, "sites": [["Mg", "1a", 0, 0, 0], ["Mg", "1e", 0.5, 0.5, 0], ["Mn", "1f", 0, 0.5, 0.5], ["Nb", "1g", 0.5, 0, 0.5], ["N", "2m", 0.2506, 0, 0.7383], ["N", "2n", 0.2495, 0.5, 0.2703]], "relaxed_in": "r²SCAN", "starting_structure": "a calculated one from the Alexandria database"}, "values": {"log_moment_slope_with_log_volume": 0.98, "hydrostatic_bulk_modulus_GPa": 182}, "ground_state": {"method": "r²SCAN", "program": "dft", "energy_above_hull_meV_per_atom": 69, "magnetic_order": "ferromagnetic", "kind_of_order_is_decided_in_this_method": false}, "notes_on_the_results": {"notes": ["With 2% less and more volume (steps of 0.02 in ln V), and the shape and atoms relaxed, in the same magnetic order, the pressure changes by +3.80 and −3.48 GPa, which is a bulk modulus of 182 GPa. Each 1% of volume changes a by 0.28%, b by 0.38% and c by 0.29%, and the angles too.", "The integral of the spin density's size, which is 0.50 μB per atom, changes by −1.98% when squeezed and by +1.92% when stretched, so d ln m/d ln V is 0.98. The net moment changes by −0.072 and +0.075 μB per formula unit.", "Its elastic constants didn't settle whether the structure is mechanically stable, and these results are for it with its symmetry kept.", "The remaining notes are on the crystal's structure and ground state.", "The magnetic order is undecided, since the lowest states are too close to rank with confidence.", "Without a U, r²SCAN may turn an insulating nitride with moments into a metal: in our tests HSE06 opened a gap of over 0.3 eV in 12 of 40 such metals."]}, "run_times": {"this_property": ["r²SCAN relaxation in a fixed cell, 7 runs (8 atoms, 1,024 k-points, spin-polarised): from 19 s (3 steps) to 27 s (4 steps) on 16 vCPUs (AMD EPYC), summing to 2.5 min."]}}